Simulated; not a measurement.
{"formula": "C8H8Br2CdN2S2", "space_group": "P-1", "property": "band gap", "method": {"name": "HSE06, without phonons or spin–orbit coupling, but for the values that name the coupling", "program": "dft", "known_error": "In our tests on 150 semiconductors to which it gave 1 to 4 eV, HSE06 missed the measured gap by 0.3 eV on average, and was up to about 1 eV too narrow in ionic ones."}, "notes": ["Coordinates of k are in the reciprocal axes of the conventional cell."], "structure": {"cell": {"a": 7.046, "b": 9.558, "c": 10.312, "alpha": 112.46, "beta": 105.51, "gamma": 93.35}, "sites": [["N", "2i", 0.2266, 0.3123, 0.2114], ["N", "2i", 0.2548, 0.1426, 0.9282], ["H", "2i", 0.0586, 0.5549, 0.3865], ["H", "2i", 0.2494, -0.0142, 0.5747], ["H", "2i", 0.2409, 0.5634, 0.5484], ["H", "2i", 0.2421, 0.8329, 1.0066], ["H", "2i", 0.2772, -0.0079, 0.2687], ["H", "2i", 0.1403, 0.149, 0.6523], ["H", "2i", 0.3132, 0.6172, 0.4187], ["H", "2i", 0.4021, 0.1664, 0.7047], ["Cd", "2i", 0.25, 0.409, 0.0267], ["C", "2i", 0.2102, 0.5375, 0.4315], ["C", "2i", 0.2304, 0.3766, 0.3499], ["C", "2i", 0.2447, 0.1598, 0.1687], ["C", "2i", 0.2627, 0.1069, 0.2767], ["C", "2i", 0.2487, 0.0704, 0.02], ["C", "2i", 0.2486, 0.9155, 0.9589], ["C", "2i", 0.2579, 0.0456, 0.7981], ["C", "2i", 0.2627, 0.0878, 0.6747], ["S", "2i", 0.2583, 0.2517, 0.4351], ["S", "2i", 0.256, 0.8605, 0.7834], ["Br", "2i", 0.1496, 0.6866, 0.1643], ["Br", "2i", 0.3445, 0.5103, 0.825]], "relaxed_in": "r²SCAN+rVV10", "starting_structure": "a measured one from the Crystallography Open Database"}, "values": {"band_gap_eV": 3.76, "gap_type": "indirect", "valence_top_at": "zone-boundary point k = (0.5, 0, −0.5)", "conduction_bottom_at": "zone-boundary point k = (0.5, 0, 0)", "least_direct_gap_eV": 3.83, "least_direct_gap_at": "zone-boundary point k = (0.5, 0, 0)", "band_gap_with_spin_orbit_eV": 3.76}, "ground_state": {"method": "r²SCAN+rVV10", "program": "dft", "energy_above_hull_meV_per_atom": 222, "band_gap_eV": 3.05, "magnetic_order": "none"}, "notes_on_the_results": {"notes": ["Spin–orbit coupling doesn't change the gap in r²SCAN on this structure, and so is taken not to change HSE06's."]}, "run_times": {"this_property": ["HSE06 single point with band energies (46 atoms, 12 k-points, bands at 7 k-points): 49 s on 32 vCPUs (AMD EPYC).", "r²SCAN single point, 2 runs (46 atoms): 8 s (16 k-points) and 25 s (80 k-points) on 16 vCPUs (AMD EPYC).", "r²SCAN single point with band energies, 3 runs (46 atoms, 16 k-points): from 10 s (bands at 15 k-points) to 25 s (bands at 78 k-points) on 16 vCPUs (AMD EPYC), summing to 50 s.", "r²SCAN+SOC single point with band energies (46 atoms, 16 k-points, with a search for the band edges over many further k-points): 39 s on 16 vCPUs (AMD EPYC).", "Together these used 59 vCPU-minutes.", "Of these, the runs added for a study of the band edges with spin–orbit coupling (methods run: r²SCAN, r²SCAN+SOC) used 33 vCPU-minutes.", "A calculation may also rest on runs that weren't added for it."]}}